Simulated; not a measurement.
{"formula": "CoMnO3", "space_group": "C2/m", "property": "magnetic ordering temperature, exchange couplings and magnons", "method": {"name": "r²SCAN linear response, with a classical Monte Carlo", "program": "The DFT code and UppASD 6.0.2"}, "notes": ["The spins are turned slightly, with all the electrons free to relax, and the energy is mapped on E = −Σ J e·e over pairs of unit vectors, so a positive J favours parallel spins.", "The response leaves out the U with which the crystal was relaxed.", "The Curie–Weiss temperature is much rougher than an ordering temperature, and can have the wrong sign where couplings compete.", "A coupling's neighbours are the number of such pairs that an atom of its first site has, on average.", "With the same couplings, quantum spins S would have mean-field and Curie–Weiss temperatures (S + 1)/S times as large as these classical ones.", "An element's sites are numbered as they come in the structure.", "The remaining notes are on the crystal's structure and ground state.", "In our tests on oxides, the gap in r²SCAN with a U missed measured ones by 0.5 eV on average, and was about as often too wide as too narrow.", "r²SCAN+U can choose the wrong magnetic order, or give one to a crystal that really has none."], "caution": "The crystal's structure or ground state is in some doubt; see the notes after the results.", "structure": {"cell": {"a": 10.761, "b": 2.902, "c": 6.707, "beta": 106.61}, "sites": [["Co", "4i", 0.1366, 0, 0.3484], ["Mn", "4i", 0.3437, 0, 0.1756], ["O", "4i", 0.0444, 0, 0.8037], ["O", "4i", 0.2901, 0, 0.87], ["O", "4i", 0.3426, 0, 0.4447]], "relaxed_in": "r²SCAN+U (U = 2.3 eV on Co and 1.7 eV on Mn)", "starting_structure": "a calculated one from the Materials Project"}, "values": {"curie_temperature_K": 330, "mean_field_temperature_K": 532, "curie_weiss_temperature_K": -427, "model_keeps_the_order": true, "magnon_bandwidth_meV": 109, "mean_spins_with_what_they_induce_μB": {"Co": 2.91, "Mn": 2.91}, "chief_couplings": [{"pair": "Co–Mn", "distance_Å": 2.79, "neighbours": 1, "spins": "opposed", "J_meV": -5.0}, {"pair": "Co–Mn", "distance_Å": 3.36, "neighbours": 2, "spins": "opposed", "J_meV": -31.5}, {"pair": "Co–Mn", "distance_Å": 3.46, "neighbours": 2, "spins": "opposed", "J_meV": -26.0}, {"pair": "Co–Mn", "distance_Å": 3.86, "neighbours": 2, "spins": "opposed", "J_meV": -3.2}, {"pair": "Co–Co", "distance_Å": 2.9, "neighbours": 2, "spins": "parallel", "J_meV": 1.2}, {"pair": "Co–Co", "distance_Å": 3.06, "neighbours": 2, "spins": "parallel", "J_meV": 1.4}, {"pair": "Mn–Mn", "distance_Å": 2.9, "neighbours": 2, "spins": "parallel", "J_meV": 6.9}, {"pair": "Mn–Mn", "distance_Å": 3.0, "neighbours": 2, "spins": "parallel", "J_meV": 2.9}]}, "measured": ["Measured on CoMnO3 (R-3): Curie temperature 391 K.", "Measured on CoMnO3 (ilmenite, R-3): Curie temperature 119 °C."], "ground_state": {"method": "r²SCAN+U", "program": "dft", "energy_above_hull_meV_per_atom": 85, "magnetic_order": "ferrimagnetic"}, "notes_on_the_results": {"notes": ["In this calculation it is an insulator. The moment on O3 (0.11 μB) counts as induced, and not as a spin. Induced moments are by Hirshfeld's partitioning.", "All of one atom's couplings add up to: Co +132, Mn +142 meV. In such a sum each counts as positive where it favours this order. The model fades them out between 7 and 14 Å, and each sum is of the faded ones, though the chief couplings are given whole. In the model, parallel spins lie 124 meV per spin above this order, with the structure held.", "In the model this order is stable against every small turn, so no spiral, canting or other order lies lower.", "The magnons are from linear spin-wave theory without anisotropy, and long waves travel at 22 km/s in the fastest direction and 16 in the slowest.", "The response is on a k-mesh of 324 points, with a smearing of 0.05 eV.", "For Cr, Mn, Fe and Ni, r²SCAN's couplings are usually too strong (judging by Alaei et al., arXiv:2504.15764). Classical spins order too low, which partly hides that in the temperature.", "The remaining notes are on the crystal's structure and ground state.", "The crystal's relaxation began in space group P-1 with 10 atoms in the primitive cell, and ended within 0.03 Å of the higher symmetry of space group C2/m.", "The crystal lies 85 meV per atom above another structure of this formula, one from the Materials Project in space group R-3."]}, "run_times": {"this_property": ["r²SCAN single point (10 atoms, 160 k-points, spin-polarised, light settings): 10 s on 16 vCPUs (AMD EPYC).", "r²SCAN single point with exchange couplings (10 atoms, 324 k-points, spin-polarised): 2.9 min on 16 vCPUs (Intel Xeon).", "UppASD, classical Heisenberg Monte Carlo temperature scan with the model's ground state and spin waves (4 spins and 920 couplings per cell, supercells of some thousands of spins): 6.8 min on 2 vCPUs (AMD EPYC).", "Together these used 63 vCPU-minutes."]}}